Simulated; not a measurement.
{"material": "amorphous SiO₂/largely crystalline HfO₂ with an oxide layer of 75% Ho and 25% Ge", "family": "dipole layers between amorphous silica and largely crystalline hafnia", "design": {"dopant": "Ho", "codopant": "Ge", "share": 25}, "added_cations_1e14_per_cm2": {"Ge": 1.81, "Ho": 5.44}, "method": "Learned potentials made this structure. NEP89 quenched the two films, and PET-MAD relaxed them, and then, with every mass set to 25 u, melted the middle of the stack at 5000 K, held it at 3200 K for 4.5 ps, cooled it to 1400 K in 9 ps and then to 100 K, and relaxed it. r²SCAN in our DFT code at 500 eV (PAW, Γ point, dipole correction) then relaxed it for up to 12 steps, towards 0.12 eV/Å. Atoms tagged 0 stayed where the potentials put them, and those tagged 2 moved as one body. The undoped stacks' and crystalline oxides' values were calculated beforehand in our DFT code, with the same PAW files. A threshold shift is the vacuum step of a blank, which is the same stack with a layer of HfO₂, less this stack's. The learned potential is poor for open 4f shells, so it melted Y in place of Ho, and only the DFT relaxation tells the two apart. There Ho is trivalent, with its 4f electrons held in the core, so their levels are left out of the gap.", "check_against_measurements": "This method missed its check: for six elements, differences between mean shifts were 0.32 V off, where 0.25 was allowed and predicting no change gives 0.44. That supports a large change's direction, and not its size. The other quantities are unchecked. No measured shift was compared for Ge. No measured shift was compared for Ho.", "limits": "There is no silicon channel, gate metal or fixed charge, and the layer was put at the interface by hand. The potentials have no explicit long-range electrostatics. PET-MAD's energies favour large dipoles more than r²SCAN's do, so it probably exaggerates differences between layers. The slab's free faces can set its gap. The melt's height is fixed by an assumed volume for each oxide, which the added thickness mostly repeats.", "note": "This is one small glass. Its step scatters from glass to glass by 0.6 to 1.2 V, depending on the layer, so only the mean of many is a prediction. A state's shares are as our DFT code divides it among the atoms, and another division would give other shares.", "caution": "Some of these results are doubtful; see the notes after them.", "zero_of_the_shifts": "The blank only adds HfO₂ to HfO₂, which should shift nothing, yet its vacuum step lies 0.26 ± 0.05 V from that of the stack with no layer, for an unknown cause. So the zero of these shifts is unsure by about that much, and those from the blank were mostly more negative than the measured ones.", "threshold_shift_of_all_cells_V": {"mean": -0.332, "standard_error": 0.077, "cells": 127, "mean_from_the_stack_with_no_layer": -0.067}, "r2SCAN": {"vacuum_step_hafnia_less_silica_eV": -1.767, "slab_gap_eV": 4.076, "highest_filled_state_shares": {"O": 0.94, "Si": 0.01, "Hf": 0.01, "Ho": 0.04, "Ge": 0.0}, "lowest_empty_state_shares": {"O": 0.5, "Si": 0.0, "Hf": 0.42, "Ho": 0.02, "Ge": 0.06}, "threshold_shift_V": 0.477, "largest_force_left_eV_per_angstrom": 0.407, "dopants": {"Ge": {"effective_coordination_number": 4.11, "oxygen_bond_angstrom": 1.791, "share_of_its_oxygens_on_Si": 0.11, "share_of_its_oxygens_on_Hf": 0.78}, "Ho": {"effective_coordination_number": 5.3, "oxygen_bond_angstrom": 2.256, "share_of_its_oxygens_on_Si": 0.52, "share_of_its_oxygens_on_Hf": 0.39}}, "Si_O_Si_bridges": 44, "oxygens_on_one_Si": 9, "O_O_bonds": 0}, "structure_from_the_learned_potentials": {"cell_angstrom": [10.5, 10.5, 29.0], "elements": "O O O Si O Si Si Si Si O O O Si O O Si O O Si O Si O O Si O Si O Si O Si O O O O O Si O O Si O Si O O O O O O Si O O O O O O O Si O Si Si Si Si O Si O O O O O Si O O O O Hf O Hf Hf O O O O O O O O O Hf Hf O O O Hf O Hf O O O O Hf O Hf O O O Hf O Hf Hf O O O O Hf Hf Hf O Hf Hf O Hf O O O Hf Hf Hf O O O Hf O Hf O O O O O O O O Hf O O O Ho Ho Ge O O O O O Ho O Ho O O Ho O O Ho Ge O O O", "tags": "101001111001011111000011000010001111110101010010000100011110101101010100221221221222211121211122222122112111212212211112111122121221112121111222111111111111111111111", "positions_angstrom": [[2.737, 5.019, 10.278], [8.64, 5.703, 7.568], [2.219, 9.775, 9.179], [5.654, 4.928, 6.758], [6.681, 10.021, 8.868], [6.24, 1.052, 9.144], [10.397, 3.899, 11.655], [3.552, 6.17, 11.085], [1.511, 4.756, 9.273], [6.353, 4.644, 8.205], [8.553, 8.902, 7.45], [3.556, 2.618, 11.72], [1.719, 0.686, 8.549], [9.017, 0.252, 12.243], [5.079, 6.327, 10.472], [9.423, 9.34, 11.543], [4.687, 8.662, 9.466], [0.315, 8.788, 12.11], [2.967, 1.622, 5.98], [2.766, 3.223, 5.669], [8.082, 9.222, 8.947], [2.188, 3.916, 8.038], [7.283, 7.85, 9.587], [2.108, 1.806, 11.461], [8.873, 7.211, 5.421], [7.969, 4.474, 8.415], [9.904, 9.843, 5.409], [2.728, 4.519, 6.623], [9.037, 2.997, 11.784], [0.227, 0.651, 5.95], [0.451, 7.987, 6.79], [4.494, 1.259, 5.486], [6.294, 3.042, 11.69], [9.29, 9.596, 9.932], [8.052, 4.397, 10.006], [3.088, 8.416, 9.326], [1.626, 1.595, 9.922], [5.907, 8.314, 11.872], [8.563, 2.838, 6.027], [5.119, 1.108, 13.104], [8.208, 5.837, 5.997], [7.526, 1.83, 9.791], [2.876, 1.287, 7.574], [9.709, 9.613, 14.553], [8.455, 3.114, 7.641], [5.592, 3.574, 5.893], [3.53, 5.849, 12.657], [9.53, 8.482, 6.236], [0.432, 0.506, 7.566], [6.58, 5.996, 5.95], [1.726, 0.815, 5.288], [2.738, 7.556, 10.673], [4.114, 5.325, 6.884], [0.811, 6.047, 8.577], [7.326, 1.817, 5.612], [5.81, 7.795, 10.315], [5.47, 8.049, 14.372], [5.074, 1.928, 11.739], [6.851, 8.185, 13.228], [1.43, 6.865, 7.325], [8.627, 0.054, 13.818], [1.761, 5.754, 6.174], [7.706, 3.044, 10.869], [0.302, 4.052, 10.076], [8.563, 4.352, 5.341], [7.624, 6.928, 14.004], [5.712, 1.647, 7.725], [2.173, 0.604, 12.5], [5.797, 2.002, 6.154], [10.35, 5.224, 12.521], [2.737, 7.598, 7.955], [9.898, 2.016, 5.646], [8.208, 3.132, 21.899], [9.682, 10.131, 23.283], [8.37, 8.253, 12.177], [9.684, 3.131, 23.283], [1.845, 8.381, 22.18], [6.719, 4.958, 20.09], [0.478, 4.879, 23.651], [2.958, 6.631, 21.896], [7.158, 3.358, 17.919], [5.679, 6.633, 21.702], [8.537, 1.382, 23.712], [3.286, 4.881, 23.71], [8.206, 6.634, 21.9], [6.37, 6.913, 17.942], [5.704, 3.378, 19.533], [3.263, 8.597, 17.502], [0.477, 8.382, 23.654], [8.483, 6.535, 16.717], [5.678, 10.132, 21.702], [5.81, 9.917, 19.444], [4.716, 2.616, 17.877], [0.568, 6.734, 19.476], [0.431, 3.13, 21.695], [5.726, 1.381, 23.659], [2.96, 3.132, 21.895], [8.537, 8.384, 23.712], [4.432, 3.13, 23.286], [6.531, 1.288, 16.242], [7.095, 1.383, 22.187], [3.284, 1.382, 23.709], [4.302, 4.956, 19.003], [4.03, 6.765, 16.642], [7.096, 4.882, 22.186], [10.056, 8.516, 18.687], [5.385, 6.585, 19.6], [0.618, 10.095, 19.515], [0.429, 10.13, 21.696], [4.388, 8.329, 19.304], [0.429, 6.632, 21.697], [8.538, 4.884, 23.711], [8.202, 7.819, 18.346], [7.093, 8.383, 22.189], [1.847, 4.88, 22.18], [1.659, 1.404, 20.014], [2.695, 5.186, 17.433], [3.09, 1.361, 17.394], [1.602, 4.954, 20.107], [4.429, 10.131, 23.287], [4.495, 10.407, 17.931], [9.405, 3.756, 15.902], [2.139, 3.074, 17.922], [9.121, 4.767, 17.584], [1.846, 1.382, 22.18], [9.682, 6.632, 23.283], [1.605, 8.408, 20.157], [5.726, 4.881, 23.656], [9.439, 0.621, 19.628], [4.429, 6.63, 23.286], [5.681, 3.131, 21.702], [8.26, 1.329, 18.29], [9.106, 6.196, 19.24], [5.746, 4.292, 15.642], [3.284, 8.381, 23.708], [6.93, 8.235, 20.072], [0.477, 1.382, 23.651], [3.28, 9.266, 15.577], [0.561, 5.089, 17.88], [6.538, 1.412, 19.845], [0.813, 3.197, 19.497], [2.957, 10.132, 21.896], [8.206, 10.132, 21.899], [5.725, 8.381, 23.661], [5.201, 10.458, 14.876], [9.892, 7.1, 13.45], [9.83, 2.112, 15.49], [2.611, 4.781, 15.499], [5.108, 1.118, 10.311], [7.383, 9.855, 18.178], [1.887, 10.196, 17.855], [8.581, 1.559, 14.393], [3.284, 6.938, 14.49], [9.619, 1.13, 16.921], [6.376, 6.4, 15.761], [2.003, 7.055, 18.015], [1.139, 2.937, 12.224], [1.293, 9.812, 14.01], [0.958, 1.797, 14.94], [3.65, 1.655, 15.555], [2.602, 3.04, 14.145], [5.977, 2.878, 16.567], [9.448, 3.153, 18.885], [7.18, 9.752, 13.91], [1.317, 7.649, 14.366]]}, "structure_after_r2SCAN": {"cell_angstrom": [10.5, 10.5, 29.0], "elements": "O O O Si O Si Si Si Si O O O Si O O Si O O Si O Si O O Si O Si O Si O Si O O O O O Si O O Si O Si O O O O O O Si O O O O O O O Si O Si Si Si Si O Si O O O O O Si O O O O Hf O Hf Hf O O O O O O O O O Hf Hf O O O Hf O Hf O O O O Hf O Hf O O O Hf O Hf Hf O O O O Hf Hf Hf O Hf Hf O Hf O O O Hf Hf Hf O O O Hf O Hf O O O O O O O O Hf O O O Ho Ho Ge O O O O O Ho O Ho O O Ho O O Ho Ge O O O", "tags": "101001111001011111000011000010001111110101010010000100011110101101010100221221221222211121211122222122112111212212211112111122121221112121111222111111111111111111111", "positions_angstrom": [[2.752, 5.02, 10.246], [8.64, 5.703, 7.568], [2.215, 9.781, 9.199], [5.654, 4.928, 6.758], [6.681, 10.021, 8.868], [6.262, 1.058, 9.117], [10.414, 3.911, 11.616], [3.591, 6.158, 11.023], [1.509, 4.752, 9.252], [6.353, 4.644, 8.205], [8.553, 8.902, 7.45], [3.615, 2.607, 11.701], [1.719, 0.686, 8.549], [9.276, 0.308, 12.238], [5.125, 6.356, 10.478], [9.49, 9.4, 11.455], [4.694, 8.636, 9.355], [0.317, 8.685, 11.973], [2.967, 1.622, 5.98], [2.766, 3.223, 5.669], [8.082, 9.222, 8.947], [2.188, 3.916, 8.038], [7.315, 7.838, 9.56], [2.129, 1.846, 11.408], [8.873, 7.211, 5.421], [7.969, 4.474, 8.415], [9.904, 9.843, 5.409], [2.728, 4.519, 6.623], [9.078, 2.978, 11.754], [0.227, 0.651, 5.95], [0.451, 7.987, 6.79], [4.494, 1.259, 5.486], [6.321, 3.006, 11.682], [9.309, 9.682, 9.866], [8.048, 4.395, 10.008], [3.093, 8.428, 9.305], [1.626, 1.662, 9.87], [5.895, 8.493, 11.733], [8.563, 2.838, 6.027], [5.228, 0.935, 12.929], [8.208, 5.837, 5.997], [7.551, 1.81, 9.792], [2.876, 1.287, 7.574], [9.782, 9.643, 14.554], [8.455, 3.114, 7.641], [5.592, 3.574, 5.893], [3.557, 5.743, 12.594], [9.53, 8.482, 6.236], [0.432, 0.506, 7.566], [6.58, 5.996, 5.95], [1.726, 0.815, 5.288], [2.796, 7.568, 10.681], [4.114, 5.325, 6.884], [0.811, 6.047, 8.577], [7.326, 1.817, 5.612], [5.822, 7.837, 10.244], [5.478, 8.28, 14.221], [5.115, 1.871, 11.671], [6.857, 8.36, 13.061], [1.43, 6.865, 7.325], [8.772, 0.128, 13.792], [1.761, 5.754, 6.174], [7.732, 3.033, 10.86], [0.292, 4.049, 10.036], [8.563, 4.352, 5.341], [7.483, 6.954, 13.66], [5.712, 1.647, 7.725], [2.105, 0.543, 12.274], [5.797, 2.002, 6.154], [10.334, 5.258, 12.448], [2.737, 7.598, 7.955], [9.898, 2.016, 5.646], [7.944, 3.628, 21.305], [9.418, 10.627, 22.69], [8.361, 8.419, 12.081], [9.42, 3.627, 22.69], [1.58, 8.877, 21.587], [6.49, 5.449, 19.519], [0.214, 5.375, 23.057], [2.694, 7.127, 21.302], [6.791, 3.988, 17.244], [5.415, 7.129, 21.108], [8.273, 1.878, 23.118], [3.021, 5.377, 23.116], [7.942, 7.13, 21.306], [6.203, 7.286, 17.387], [5.485, 3.857, 18.924], [2.999, 9.011, 17.081], [0.213, 8.878, 23.06], [8.317, 6.892, 16.143], [5.414, 10.627, 21.109], [5.597, 10.388, 18.791], [4.416, 3.012, 17.381], [0.265, 7.232, 18.933], [0.167, 3.626, 21.102], [5.462, 1.876, 23.065], [2.696, 3.627, 21.302], [8.273, 8.879, 23.119], [4.168, 3.626, 22.692], [6.561, 1.718, 15.933], [6.831, 1.878, 21.594], [3.02, 1.878, 23.115], [4.062, 5.384, 18.548], [3.844, 7.106, 16.376], [6.832, 5.378, 21.592], [9.822, 8.951, 18.038], [5.169, 7.041, 19.02], [0.257, 10.616, 18.87], [0.164, 10.626, 21.103], [4.176, 8.811, 18.792], [0.165, 7.128, 21.103], [8.274, 5.38, 23.117], [7.975, 8.281, 17.718], [6.829, 8.878, 21.595], [1.583, 5.375, 21.587], [1.294, 1.873, 19.447], [2.432, 5.602, 17.129], [2.737, 1.838, 16.718], [1.389, 5.429, 19.523], [4.164, 10.626, 22.693], [4.325, 10.785, 17.2], [9.371, 4.025, 15.556], [1.901, 3.51, 17.475], [8.817, 5.165, 17.111], [1.582, 1.877, 21.586], [9.418, 7.128, 22.69], [1.302, 8.944, 19.558], [5.462, 5.376, 23.062], [8.976, 0.923, 19.092], [4.165, 7.126, 22.692], [5.417, 3.626, 21.108], [7.999, 1.816, 17.699], [8.821, 6.668, 18.692], [5.331, 4.507, 14.875], [3.02, 8.877, 23.114], [6.709, 8.723, 19.461], [0.213, 1.878, 23.058], [3.143, 9.5, 15.089], [0.252, 5.475, 17.445], [6.328, 1.884, 19.212], [0.483, 3.674, 18.957], [2.692, 10.627, 21.302], [7.942, 10.628, 21.306], [5.461, 8.877, 23.067], [5.256, 10.574, 14.823], [9.808, 7.111, 13.35], [10.076, 2.432, 15.353], [2.468, 5.19, 15.206], [5.086, 1.136, 10.219], [7.118, 10.244, 17.478], [1.714, 10.632, 17.303], [8.88, 1.644, 14.33], [3.241, 7.168, 14.262], [9.83, 1.548, 16.855], [6.208, 6.503, 15.343], [1.709, 7.478, 17.515], [1.23, 3.038, 12.194], [1.284, 9.78, 13.771], [1.316, 2.221, 15.038], [3.941, 2.154, 15.097], [2.919, 3.702, 13.765], [5.534, 3.133, 15.931], [9.055, 3.595, 18.458], [7.284, 9.891, 13.844], [1.256, 7.662, 14.168]]}, "notes_on_the_results": {"known_limit": "Where our DFT code holds a lanthanide's 4f shell in the core, it uses pslibrary's PAW files with an added f projector. That projector was set by agreement with VASP, so a repeat in VASP isn't wholly independent. "}, "run_times": ["melt and quench of 2 cells with the learned potential PET-MAD, 64 runs (165 atoms): 2,125 to 6,753 s each on 4 vCPUs (AMD EPYC, Intel Xeon).", "r²SCAN relaxation in our DFT code, 128 runs (165 atoms): 125 to 867 s each on 16 vCPUs (AMD EPYC, Intel Xeon).", "HSE06 single point in our DFT code, 4 runs (165 atoms): 452 to 1,089 s each on 16 vCPUs (AMD EPYC, Intel Xeon)."]}